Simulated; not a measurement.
{"material": "amorphous Al₂O₃", "defect": "S in place of O", "method": "These results are calculated by density functional theory, in the hybrid HSE06 unless a key names another functional. The film is modelled by 6 periodic cells, with no surface, which were chosen from 8 for a low energy and a wide gap. First the learned potential PET-MAD-S 1.6 quenched them from the melt at about 60 K/ps, with springs to keep hot anions from pairing. r²SCAN then aged each by keeping whichever of over 100 local disturbances lowered it, and r²SCAN+rVV10 relaxed it to zero stress. Plain r²SCAN then relaxed its atoms once more. Each site is a random O atom of a cell. The film only relaxes about the defect, and isn't melted or annealed with it, so an impurity that was there during growth may be bonded otherwise. Our plane-wave PAW DFT code relaxed each charge at fixed volume and spin, first in r²SCAN (500 eV) from distorted starts and from the neighbouring charges' structures, and then in HSE06 (450 eV) from the best of those, at the k-point (¼, ¼, ¼), with Γ too for the band edges. Spin–orbit coupling and zero-point motion are left out. Charged cells have Kumagai and Oba's correction, and vertical levels that of Gake et al., both in our own code, with the film's dielectric constants from perturbation theory in r²SCAN, at Γ in one to three of its cells.", "known_error": "In our tests, mostly on vacancies, H and main-group guests in oxides and nitrides, a site's thermodynamic level in HSE06 moved by 0.05 eV in VASP at the same structures (root mean square), by 0.2 in a cell four times as large, and by 0.2 with 60% more starts, which moved a mean of six sites by 0.1. Most hardly moved, and a few by 1 eV or more. Those starts moved HSE06's vertical levels by 0.4 eV, and formation energies in both HSE06 and r²SCAN by 0.2, apart from two sites in Si₃N₄. Where we compared them, HSE06's gaps of such cells lay from about 1.5 eV under measured ones (SiO₂ and AlN) to about 1 over (Nb₂O₅), so whether a level near an edge is in a real film's gap isn't settled.", "check_against_measurements": "In HSE06, eleven vertical levels in amorphous oxides were 0.9 eV from measured absorption, photoemission and detrapping energies (root mean square), which misses our bar of 0.6, though an absorption also has the attraction that these leave out. The error in a change was 1.2 eV, against 2.1 for predicting none. HSE06's thermodynamic levels in two silicate glasses failed against redox potentials in melts: under 80% of pairs were in order, and changes were worse than predicting none. A melt compensates each charge and these cells don't, and the errors follow the defect's charge, by about 1 eV for each unit.", "definitions": "A level is the Fermi level at which two relaxed charges are equal in energy, whatever barrier lies between them. A vertical level keeps the atoms of its first charge, and has no attraction between electron and hole. Each method's edges are its own highest filled and lowest empty levels of the same cell with nothing added. They can be tail states, and they and the film's own traps can lie on the miscoordinated atoms that a fast quench leaves. U is the level at which a charge gains an electron less that at which it loses one. It is given only at sites where every carrier is on or beside the defect, so its mean needn't be the difference of the mean levels. A carrier counts as spread if under about half of it lies in a sphere of 15 atoms' volume. So small a cell can't hold a shallow, hydrogen-like state. A state with no unpaired electron is spin-restricted. Each method has its own state of each charge, which is the lowest that it found, except that one with a spread carrier has to be 0.7 eV lower to count, and one with a carrier trapped elsewhere 0.5 eV. Charges that weren't tried can be lower, as the film itself can trap further carriers. A bond is any contact within 0.45 Å of the covalent radii's sum that no third atom bridges at over 80°. Formation energies have the Fermi level at the method's own valence edge, and exchange atoms with orthorhombic S₈ and O₂ molecules. They leave out what the glass itself gained, where undoing the defect shows a gain.", "charges_tried": ["+2", "+1", "0", "−1"], "sites": 6, "levels": [{"charges": "+2/+1", "above_valence_edge_in_hse06_ev": {"mean": 1.99, "standard_deviation": 0.46, "sites": 6}, "below_conduction_edge_in_hse06_ev": {"mean": 3.47, "standard_deviation": 0.42, "sites": 6}, "above_valence_edge_by_site_in_hse06_ev": [1.79, 2.51, 2.59, 1.69, 1.45, 1.94], "above_valence_edge_in_r2scan_ev": {"mean": 0.94, "standard_deviation": 0.48, "sites": 6}}, {"charges": "+1/0", "above_valence_edge_in_hse06_ev": {"mean": 1.34, "standard_deviation": 0.29, "sites": 6}, "below_conduction_edge_in_hse06_ev": {"mean": 4.12, "standard_deviation": 0.28, "sites": 6}, "above_valence_edge_by_site_in_hse06_ev": [1.29, 1.49, 1.76, 0.93, 1.43, 1.14], "above_valence_edge_in_r2scan_ev": {"mean": 0.57, "standard_deviation": 0.27, "sites": 6}}, {"charges": "0/−1", "above_valence_edge_in_hse06_ev": {"mean": 5.46, "standard_deviation": 0.4, "sites": 6}, "below_conduction_edge_in_hse06_ev": {"mean": 0.0, "standard_deviation": 0.42, "sites": 6}, "above_valence_edge_by_site_in_hse06_ev": [5.99, 5.36, 4.78, 5.43, 5.56, 5.63], "above_valence_edge_in_r2scan_ev": {"mean": 4.54, "standard_deviation": 0.42, "sites": 6}, "notes_on_hse06": ["At all 6 sites a carrier lies mainly on the film's atoms beyond the defect's first neighbours at charge −1, in a trap that the film has anyway or that the defect made.", "At 3 of the 6 sites it lies above the conduction edge, so charge −1 is at best metastable."]}, {"charges": "+2/0", "above_valence_edge_in_hse06_ev": {"mean": 1.67, "standard_deviation": 0.34, "sites": 6}, "below_conduction_edge_in_hse06_ev": {"mean": 3.8, "standard_deviation": 0.31, "sites": 6}, "above_valence_edge_by_site_in_hse06_ev": [1.54, 2.0, 2.18, 1.31, 1.44, 1.54], "above_valence_edge_in_r2scan_ev": {"mean": 0.76, "standard_deviation": 0.34, "sites": 6}}], "vertical_levels": [{"from_charge": "+2", "to_charge": "+1", "above_valence_edge_in_hse06_ev": {"mean": 4.93, "standard_deviation": 0.27, "sites": 6}, "below_conduction_edge_in_hse06_ev": {"mean": 0.53, "standard_deviation": 0.24, "sites": 6}, "above_valence_edge_by_site_in_hse06_ev": [4.92, 5.19, 5.28, 4.6, 4.67, 4.93]}, {"from_charge": "+1", "to_charge": "+2", "above_valence_edge_in_hse06_ev": {"mean": -0.66, "standard_deviation": 0.14, "sites": 4}, "below_conduction_edge_in_hse06_ev": {"mean": 6.07, "standard_deviation": 0.02, "sites": 4}, "above_valence_edge_by_site_in_hse06_ev": [null, -0.55, -0.53, null, -0.77, -0.78], "notes_on_hse06": ["At 2 of the 6 sites there is no value, as a carrier lay away from the defect, the orbital nearest the gap wasn't the defect's, the changed state wasn't found on it, or a calculation failed. The mean leaves such sites out.", "At 4 of the 6 sites it lies within the valence band."]}, {"from_charge": "+1", "to_charge": "0", "above_valence_edge_in_hse06_ev": {"mean": 2.98, "standard_deviation": 0.37, "sites": 6}, "below_conduction_edge_in_hse06_ev": {"mean": 2.48, "standard_deviation": 0.44, "sites": 6}, "above_valence_edge_by_site_in_hse06_ev": [2.48, 3.24, 3.44, 2.59, 2.99, 3.14]}, {"from_charge": "0", "to_charge": "+1", "above_valence_edge_in_hse06_ev": {"mean": -0.04, "standard_deviation": 0.3, "sites": 6}, "below_conduction_edge_in_hse06_ev": {"mean": 5.5, "standard_deviation": 0.27, "sites": 6}, "above_valence_edge_by_site_in_hse06_ev": [0.1, -0.05, 0.4, -0.43, 0.05, -0.3], "notes_on_hse06": ["At 3 of the 6 sites it lies within the valence band."]}], "u_by_charge_in_hse06_ev": {"+1": {"mean": -0.65, "standard_deviation": 0.35, "sites": 6}}, "states_in_hse06": [{"charge": "+2", "sites_by_where_its_carriers_lie": {"on or beside the defect": 6}, "sites_where_it_is_the_lowest_of_the_charges_tried_somewhere_in_the_gap": 6, "sites_by_unpaired_electrons": {"0": 6}, "sites_with_a_new_bond_between_anions": {"O–S": 6}, "bonds_of_the_added_S": {"Al": {"mean_number": 1.8, "mean_length_angstrom": 2.32}, "O": {"mean_number": 1.0, "mean_length_angstrom": 1.69}}, "formation_energy_in_r2scan_ev": {"mean": 2.92, "standard_deviation": 0.89, "sites": 6}}, {"charge": "+1", "sites_by_where_its_carriers_lie": {"on or beside the defect": 6}, "sites_where_it_is_the_lowest_of_the_charges_tried_somewhere_in_the_gap": 0, "sites_by_unpaired_electrons": {"1": 6}, "sites_by_element_with_most_spin": {"S": 6}, "spin_on_the_added_S_where_the_state_has_unpaired_electrons": {"mean": 0.66, "standard_deviation": 0.1, "sites": 6}, "bonds_of_the_added_S": {"Al": {"mean_number": 3.2, "mean_length_angstrom": 2.4}}, "formation_energy_in_r2scan_ev": {"mean": 3.86, "standard_deviation": 0.56, "sites": 6}}, {"charge": "0", "sites_where_it_is_the_lowest_of_the_charges_tried_somewhere_in_the_gap": 6, "sites_by_unpaired_electrons": {"0": 6}, "bonds_of_the_added_S": {"Al": {"mean_number": 3.5, "mean_length_angstrom": 2.32}}, "formation_energy_in_r2scan_ev": {"mean": 4.43, "standard_deviation": 0.44, "sites": 6}}, {"charge": "−1", "sites_by_where_its_carriers_lie": {"some trapped elsewhere in the film": 6}, "sites_where_it_is_the_lowest_of_the_charges_tried_somewhere_in_the_gap": 3, "sites_by_unpaired_electrons": {"1": 6}, "sites_by_element_with_most_spin": {"Al": 6}, "spin_on_the_added_S_where_the_state_has_unpaired_electrons": {"mean": 0.03, "standard_deviation": 0.04, "sites": 6}, "bonds_of_the_added_S": {"Al": {"mean_number": 3.7, "mean_length_angstrom": 2.35}}, "formation_energy_in_r2scan_ev": {"mean": 8.96, "standard_deviation": 0.56, "sites": 6}}], "film": {"cells": 6, "atoms_in_a_cell": {"Al": 44, "O": 66}, "atoms_of_all_its_cells_by_number_of_bonds_in_r2scan": {"Al": {"4": 123, "5": 122, "6": 19}, "O": {"2": 13, "3": 342, "4": 41}}, "density_in_r2scan_rvv10_g_per_cm3": 3.18, "static_dielectric_constant_in_r2scan": 7.95, "electronic_dielectric_constant_in_r2scan": 2.79, "gap_in_hse06_ev": 5.46, "gap_in_r2scan_ev": 4.36, "cells_found_to_trap_one_hole_stably_with_nothing_added_in_hse06": "6 of 6", "level_of_that_hole_above_valence_edge_in_hse06_ev": {"mean": 0.62, "standard_deviation": 0.25, "sites": 6}, "cells_found_to_trap_one_electron_stably_with_nothing_added_in_hse06": "0 of 6"}, "run_times": ["a batch of r²SCAN relaxations in our DFT code, 104 runs (110 atoms): 11 to 445 s each on 16 vCPUs (AMD EPYC, Intel Xeon).", "a batch of r²SCAN single points in our DFT code, 6 runs (110 atoms): 9 to 12 s each on 16 vCPUs (AMD EPYC).", "a batch of HSE06 relaxations in our DFT code, 38 runs (2 to 110 atoms): 22 to 972 s each on 16 vCPUs (AMD EPYC).", "a batch of HSE06 single points in our DFT code, 12 runs (110 atoms): 19 to 3,615 s each on 16 vCPUs (AMD EPYC)."]}